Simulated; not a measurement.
{"formula": "Sr4Ti4O11", "space_group": "Pmm2", "property": "orbital make-up of the electronic states", "method": {"name": "r²SCAN+U (U = 1.4 eV on Ti), with Löwdin's projections of the states", "program": "our DFT code", "known_error": "In our tests on eleven compounds of Cr to Ni, VASP's U, which acts on other orbitals than our DFT code's, gave the d states 1 to 9 points more of the valence edge, in one made the lowest empty state another band's, and moved the d states' centre up by up to 0.4 eV and the anion's p down by up to 0.6 in the five where those were compared, while another choice of orbitals often changes a share by 10 to 60% of itself."}, "notes": ["Our DFT code projects the states on free atoms' orbitals, made orthogonal by Löwdin's method, and our own script averages over energy, so counts and shares are approximate.", "A shell's centre is the mean energy of the middle 80% of its filled states, over all its element's atoms, and its marks are the means around their 10% and 90% points. Its count includes its share of the bonds, so a formally empty shell has one too.", "What a shell has below the lowest energy that is counted, as in the 2s bands of N, O and F, is left out, so its count can be short.", "Energies are from the Fermi level, and states are counted down to −12 eV. A shell may have gaps between its marks, so its centre is a mean and needn't be a level. Weight in a distant band can pull a mark far out, and the centre too.", "The U lowers the filled states of the shell that it acts on and raises the empty ones, so these figures depend on its size.", "Densities of states are of both spins, and are converged to about 5%, except beside narrow peaks and in dips. Those at the Fermi level are averaged over about 0.1 eV, so beside a steep edge they take in its tail.", "The rest of the states lies in shells that aren't named, such as most elements' outer s, or in no orbital, as between the atoms. Most metals' empty p shells aren't projected on, so their neighbours' counts and shares take in part of that weight.", "The empty d shell of Sr is projected on for the shares, and not for the counts.", "The d shell of Sr is wide enough to take in part of the neighbours' states, so its weight at the Fermi level can be too high.", "The remaining notes are on the crystal's structure and ground state.", "r²SCAN+U can choose the wrong magnetic order, or give one to a crystal that really has none."], "caution": "The crystal's structure or ground state is in some doubt; see the notes after the results.", "values": {"filled_shells": {"Ti 3d": {"electrons_per_atom": 2.1, "centre_eV": -5.57, "lower_mark_eV": -7.0, "upper_mark_eV": -0.9}, "O 2p": {"electrons_per_atom": 5.1, "centre_eV": -5.28, "lower_mark_eV": -6.9, "upper_mark_eV": -3.7}}, "states_at_the_fermi_level_per_eV_per_atom": 0.21, "mean_states_per_eV_per_atom_in_ranges_from_the_fermi_level": {"−1.5 to 0 eV": 0.069, "−0.3 to 0 eV": 0.16, "0 to 0.3 eV": 0.25, "0 to 1.5 eV": 0.53}, "shares_at_the_fermi_level_percent": {"Ti 3d": 85, "O 2p": 7, "Sr 4d": 5, "the rest": 3}, "states_at_the_fermi_level_per_eV_per_atom_of_its_element": {"Sr 4d": 0.053, "Ti 3d": 0.84, "O 2p": 0.026}}, "structure": {"cell": {"a": 5.548, "b": 7.81, "c": 5.554}, "sites": [["Sr", "1a", 0, 0, 0.0004], ["Sr", "1b", 0, 0.5, 0], ["Sr", "1c", 0.5, 0, 0.4956], ["Sr", "1d", 0.5, 0.5, 0.4988], ["Ti", "2g", 0, 0.2542, 0.4998], ["Ti", "2h", 0.5, 0.242, 0.9968], ["O", "1a", 0, 0, 0.5185], ["O", "1b", 0, 0.5, 0.475], ["O", "1c", 0.5, 0, 0.972], ["O", "4i", 0.2527, 0.2694, 0.7519], ["O", "4i", 0.2538, 0.2476, 0.2453]], "relaxed_in": "r²SCAN+U (U = 1.4 eV on Ti)", "starting_structure": "a calculated one from the Open Quantum Materials Database"}, "ground_state": {"method": "r²SCAN+U", "program": "our DFT code", "energy_above_hull_meV_per_atom": 45, "magnetic_order": "ferromagnetic", "kind_of_order_is_decided_in_this_method": false}, "notes_on_the_results": {"notes": ["Within 1.5 eV of the Fermi level the density of states, per eV and atom and averaged over about 0.1 eV, is highest (0.87) at +1.35 eV. Within 1.5 eV of the Fermi level it is lowest (0.019) at −0.50 eV.", "The remaining notes are on the crystal's structure and ground state.", "The crystal's relaxation began in space group Pm with 19 atoms in the primitive cell, and ended within 0.03 Å of the higher symmetry of space group Pmm2.", "The lowest calculated mixture of competing phases rests on the fitted energy of Ti, with which that metal's compounds are usually off by 0.1 eV for each of its atoms, and seldom by over 0.3. Alloys and other metal-rich compounds of Ti are left out in r²SCAN+U, and one of them might lower the mixture.", "The magnetic order is undecided, since the lowest states are too close to rank with confidence.", "The gap depends on the order: in r²SCAN+U and on the same k-points, another state, with opposed spins and no net moment, has a gap of 0.31 eV.", "The electrons with a U may settle in several states, and this is the lowest that a search found in this cell.", "The crystal comes out as a metal with its U, which suits insulators: a U favours moments, and an order of charges or orbitals that would open a gap can be missed."]}, "run_times": {"this_property": ["Our DFT code, r²SCAN+U single point with density of states, 2 runs (19 atoms, 245 k-points, 1,296-point k-mesh for the density of states, spin-polarised): 6.6 to 7.2 min each on 16 vCPUs.", "Of these, the runs added for the analysis of the shells used 1.9 vCPU-hours.", "Of these, the runs added for the analysis of the Fermi level used 1.8 vCPU-hours."]}}